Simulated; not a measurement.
{"material": "amorphous Be₀.₉Ti₀.₁O₁.₁ on Ge", "family": "amorphous insulators on silicon, germanium and other cubic channels", "design": {"channel": "Ge", "host": "Be", "guest": "Ti", "share": 0.1, "nitrogen": 0}, "what": "one cell of amorphous Be₀.₉Ti₀.₁O₁.₁", "formula": "Be61Ti7O75", "method": "Quenched from the melt with the learned potential PET-MAD, which also gave the vibrations, and relaxed with its cell in r²SCAN (our DFT code). The gap with vibrations is from one snapshot, so its difference from the gap at rest is noisy. A gap is at Γ. It passes over one filled level for every 20 anions, and up to as many empty ones that are spread over fewer than ten atoms. The optical permittivity is from r²SCAN in VASP.", "check_against_measurements": {"summary": "This method failed its check, against internal photoemission from one group on 12 channels and photoemission from seven groups on silicon. Between channels, a change in the insulator's conduction edge over the channel's valence edge was 0.68 eV off (root mean square), where 0.5 was allowed and predicting no change gives 0.70. A change of insulator was 0.69 eV off for electrons, against 0.64, and 0.87 for holes, against 0.92. Without silica, both were about twice as far off as predicting no change. Against internal photoemission, the conduction edges of insulators other than silica lay 0.5 eV too low on silicon, on average, and 0.5 eV too high on germanium. Barriers for holes were 0.7 eV too high on average, and Al₂O₃'s and HfO₂'s on silicon 0.9 to 2.3 eV too high. Nine of the alloy channels weren't compared, SiGe among them. The channel's gap, which the barrier for electrons subtracts, is unchecked, as are the density, the permittivity and the bonds.", "properties": {}}, "caveats": ["By our own rule, a cell is partly crystallised if its cations' strongest Bragg peak is over half a perfect crystal's. Glassy ones have 0.15 to 0.4 of it, and some lie between.", "The hybrid's gaps of these glasses can miss those of real films by about 2 eV either way. Silica's is 9.9 eV against a measured 8.9 (Afanas'ev and Stesmans, 2000)."], "quench_ps": 15.3, "partly_crystallised": false, "density_g_cm3": 2.596, "optical_permittivity_zz": 2.995, "gap_ev": {"r2scan": 3.737, "hse06": 5.099, "dielectric_dependent_pbe0": 6.771, "dielectric_dependent_pbe0_with_vibrations": 6.777}, "cations": {"Be": {"anions_around": 3.623, "median_bond_angstrom": 1.605}, "Ti": {"anions_around": 5.429, "median_bond_angstrom": 1.9}}, "largest_force_left_ev_angstrom": 0.033, "structure_from_learned_potential": {"lattice_angstrom": [[11.009, 0.0, 0.0], [0.0, 11.009, 0.0], [0.0, 0.0, 11.009]], "sites_fractional": [["O", 0.4129, 0.4135, 0.2064], ["Be", 0.7493, 0.4311, 0.1325], ["O", 0.6282, 0.1558, 0.7401], ["O", 0.5078, 0.5972, 0.0274], ["O", 0.6465, 0.0115, 0.1454], ["O", 0.8449, 0.3506, 0.4366], ["O", 0.8818, 0.2414, 0.6415], ["Be", 0.7134, 0.1021, 0.8614], ["O", 0.2181, 0.1262, 0.594], ["O", 0.8114, 0.7221, 0.6081], ["O", 0.6138, 0.5568, 0.6729], ["Ti", 0.6196, 0.3252, 0.7475], ["O", 0.6144, 0.3858, 0.121], ["Be", 0.8599, 0.1266, 0.5402], ["O", 0.8981, 0.721, 0.0318], ["O", 0.9037, 0.8373, 0.8146], ["Be", 0.3907, 0.2633, 0.144], ["O", 0.9613, 0.3487, 0.8485], ["Be", 0.1895, 0.4828, 0.8908], ["O", 0.6029, 0.9392, 0.6334], ["O", 0.1421, 0.5267, 0.7564], ["Be", 0.8924, 0.5901, 0.2681], ["Be", 0.2228, 0.0217, 0.4865], ["O", 0.3739, 0.5384, 0.6682], ["O", 0.5586, 0.6167, 0.2345], ["Be", 0.2102, 0.0972, 0.7475], ["Be", 0.784, 0.0342, 0.1206], ["Be", 0.5155, 0.4997, 0.142], ["Be", 0.547, 0.3313, 0.256], ["Be", 0.7716, 0.6858, 0.4558], ["O", 0.8574, 0.1538, 0.1341], ["Be", 0.3208, 0.2033, 0.5193], ["Be", 0.5742, 0.9364, 0.7815], ["Be", 0.2819, 0.4683, 0.2283], ["O", 0.4416, 0.9242, 0.8214], ["O", 0.7546, 0.4139, 0.7993], ["O", 0.7159, 0.6783, 0.8494], ["Ti", 0.5283, 0.6589, 0.3905], ["Be", 0.3798, 0.7962, 0.8372], ["O", 0.913, 0.4713, 0.6462], ["O", 0.8587, 0.1277, 0.855], ["Be", 0.1768, 0.2988, 0.0603], ["Be", 0.0079, 0.5154, 0.7426], ["Be", 0.0298, 0.0538, 0.3634], ["Be", 0.1321, 0.5619, 0.1259], ["Ti", 0.5926, 0.1, 0.5842], ["Be", 0.0052, 0.181, 0.162], ["O", 0.2665, 0.8914, 0.5535], ["O", 0.8986, 0.0201, 0.6343], ["O", 0.3201, 0.5368, 0.8806], ["O", 0.4781, 0.7434, 0.5913], ["Be", 0.397, 0.633, 0.9452], ["Be", 0.3921, 0.4652, 0.7864], ["O", 0.6421, 0.7796, 0.033], ["Be", 0.4084, 0.8756, 0.2732], ["Be", 0.3523, 0.798, 0.6092], ["Be", 0.7066, 0.2869, 0.4615], ["O", 0.017, 0.844, 0.2204], ["Be", 0.0026, 0.7562, 0.3249], ["O", 0.475, 0.9908, 0.319], ["O", 0.1707, 0.4238, 0.1343], ["Be", 0.3576, 0.2588, 0.8954], ["Be", 0.0822, 0.2687, 0.877], ["Be", 0.9747, 0.8387, 0.0845], ["O", 0.3253, 0.1438, 0.8215], ["O", 0.1781, 0.9618, 0.7903], ["O", 0.1101, 0.9538, 0.4158], ["Be", 0.1143, 0.2208, 0.6234], ["O", 0.2929, 0.9815, 0.9993], ["O", 0.8361, 0.4026, 0.0273], ["O", 0.884, 0.694, 0.3644], ["O", 0.718, 0.1407, 0.491], ["Be", 0.1739, 0.9426, 0.9317], ["Be", 0.6115, 0.4884, 0.5383], ["Be", 0.9355, 0.1324, 0.7337], ["Be", 0.1842, 0.8609, 0.6924], ["O", 0.7943, 0.5003, 0.2398], ["O", 0.484, 0.6928, 0.8302], ["Be", 0.384, 0.4595, 0.5481], ["Be", 0.4939, 0.6392, 0.692], ["O", 0.0446, 0.2241, 0.0237], ["Ti", 0.914, 0.8551, 0.6589], ["O", 0.074, 0.3236, 0.5376], ["Ti", 0.7913, 0.8303, 0.9439], ["Be", 0.1286, 0.9276, 0.2451], ["Be", 0.5497, 0.0681, 0.2295], ["Be", 0.9338, 0.3598, 0.5512], ["O", 0.2779, 0.1245, 0.3805], ["O", 0.1376, 0.7217, 0.3878], ["O", 0.3092, 0.345, 0.5276], ["O", 0.9369, 0.1332, 0.42], ["Be", 0.1746, 0.7339, 0.9856], ["Be", 0.1418, 0.8316, 0.4878], ["Be", 0.2593, 0.6037, 0.7404], ["Be", 0.184, 0.3777, 0.4734], ["O", 0.0876, 0.0743, 0.2323], ["O", 0.2443, 0.6158, 0.2138], ["O", 0.4564, 0.1482, 0.5086], ["Be", 0.7458, 0.4496, 0.362], ["Be", 0.1413, 0.5902, 0.3258], ["Ti", 0.7712, 0.5952, 0.7201], ["O", 0.6303, 0.3436, 0.5844], ["Be", 0.5853, 0.8254, 0.5519], ["O", 0.258, 0.2188, 0.1503], ["Be", 0.8759, 0.3513, 0.7306], ["O", 0.466, 0.3522, 0.7995], ["O", 0.2088, 0.3363, 0.9155], ["Be", 0.5932, 0.6801, 0.9265], ["Be", 0.3295, 0.8683, 0.0783], ["O", 0.4888, 0.197, 0.2455], ["O", 0.648, 0.7751, 0.4377], ["O", 0.2793, 0.7502, 0.7281], ["O", 0.0951, 0.8464, 0.9954], ["O", 0.6838, 0.2164, 0.9551], ["Be", 0.9759, 0.6403, 0.9542], ["O", 0.6816, 0.959, 0.8694], ["Be", 0.5795, 0.2825, 0.0237], ["O", 0.4829, 0.5159, 0.4687], ["O", 0.0079, 0.2936, 0.2565], ["Be", 0.5386, 0.7056, 0.1229], ["Be", 0.2628, 0.7396, 0.2884], ["O", 0.6428, 0.3473, 0.3529], ["O", 0.7079, 0.5543, 0.4563], ["O", 0.1117, 0.6046, 0.989], ["Be", 0.0778, 0.4125, 0.2469], ["Be", 0.868, 0.4481, 0.9003], ["Ti", 0.8658, 0.2359, 0.9863], ["O", 0.2606, 0.8706, 0.2175], ["O", 0.4434, 0.2575, 0.0108], ["O", 0.3932, 0.7522, 0.3561], ["O", 0.8565, 0.934, 0.0555], ["O", 0.0269, 0.5607, 0.2344], ["O", 0.4662, 0.838, 0.1399], ["O", 0.0669, 0.8119, 0.6155], ["Be", 0.9285, 0.2614, 0.3637], ["O", 0.3144, 0.7527, 0.973], ["Be", 0.588, 0.8947, 0.0959], ["Be", 0.3597, 0.0229, 0.8826], ["Be", 0.2128, 0.1442, 0.2536], ["O", 0.9209, 0.5727, 0.8436], ["Be", 0.422, 0.1143, 0.3636], ["O", 0.1818, 0.4542, 0.3576], ["O", 0.0816, 0.1793, 0.7576]]}, "structure_after_r2scan": {"lattice_angstrom": [[11.027, 0.033, -0.098], [0.033, 10.988, 0.001], [-0.098, 0.001, 11.005]], "sites_fractional": [["O", 0.4124, 0.4137, 0.206], ["Be", 0.7476, 0.4305, 0.1295], ["O", 0.6287, 0.1473, 0.7325], ["O", 0.5095, 0.5974, 0.0291], ["O", 0.6445, 0.0138, 0.1445], ["O", 0.846, 0.3526, 0.4355], ["O", 0.8817, 0.244, 0.6412], ["Be", 0.7118, 0.1012, 0.8551], ["O", 0.2171, 0.1251, 0.5948], ["O", 0.8144, 0.7221, 0.6074], ["O", 0.6173, 0.5665, 0.6678], ["Ti", 0.6319, 0.3189, 0.752], ["O", 0.6127, 0.3838, 0.1179], ["Be", 0.8593, 0.1272, 0.5372], ["O", 0.8999, 0.7215, 0.0315], ["O", 0.9021, 0.8393, 0.8148], ["Be", 0.3888, 0.2636, 0.1461], ["O", 0.9611, 0.3477, 0.8505], ["Be", 0.1915, 0.4821, 0.8912], ["O", 0.604, 0.9342, 0.6343], ["O", 0.1443, 0.5279, 0.7567], ["Be", 0.8908, 0.5897, 0.2676], ["Be", 0.2214, 0.0207, 0.4868], ["O", 0.3764, 0.5369, 0.6708], ["O", 0.5603, 0.6151, 0.2359], ["Be", 0.2069, 0.0949, 0.7474], ["Be", 0.7817, 0.0351, 0.1194], ["Be", 0.5156, 0.499, 0.1426], ["Be", 0.5477, 0.3289, 0.2555], ["Be", 0.7721, 0.6858, 0.4554], ["O", 0.8523, 0.1569, 0.1294], ["Be", 0.3208, 0.2017, 0.5221], ["Be", 0.5727, 0.937, 0.7803], ["Be", 0.2821, 0.4678, 0.2291], ["O", 0.441, 0.9234, 0.8204], ["O", 0.7616, 0.4213, 0.7946], ["O", 0.7159, 0.6797, 0.8519], ["Ti", 0.5306, 0.6553, 0.3921], ["Be", 0.3804, 0.7949, 0.837], ["O", 0.9182, 0.4739, 0.6439], ["O", 0.8562, 0.1282, 0.8531], ["Be", 0.171, 0.2988, 0.065], ["Be", 0.0105, 0.5249, 0.7387], ["Be", 0.0273, 0.0529, 0.3611], ["Be", 0.1305, 0.5623, 0.1271], ["Ti", 0.5947, 0.0938, 0.5781], ["Be", 0.0011, 0.181, 0.1616], ["O", 0.2652, 0.8912, 0.5543], ["O", 0.8979, 0.0215, 0.6333], ["O", 0.3233, 0.5312, 0.885], ["O", 0.4759, 0.7433, 0.5914], ["Be", 0.3976, 0.6317, 0.9471], ["Be", 0.402, 0.4676, 0.7917], ["O", 0.6428, 0.7802, 0.0348], ["Be", 0.4114, 0.8746, 0.2749], ["Be", 0.3513, 0.7976, 0.6096], ["Be", 0.7063, 0.2891, 0.464], ["O", 0.0175, 0.8425, 0.2206], ["Be", 0.0018, 0.7544, 0.3245], ["O", 0.4778, 0.9901, 0.322], ["O", 0.1678, 0.4239, 0.1361], ["Be", 0.3349, 0.2495, 0.9121], ["Be", 0.0798, 0.2665, 0.877], ["Be", 0.9751, 0.8393, 0.0844], ["O", 0.3208, 0.1434, 0.8238], ["O", 0.1765, 0.9596, 0.7904], ["O", 0.1081, 0.9536, 0.4157], ["Be", 0.1131, 0.2198, 0.6227], ["O", 0.2938, 0.9807, 0.9987], ["O", 0.8341, 0.4054, 0.0244], ["O", 0.8828, 0.6943, 0.3636], ["O", 0.7182, 0.1414, 0.488], ["Be", 0.1736, 0.9416, 0.9319], ["Be", 0.6142, 0.4878, 0.5393], ["Be", 0.933, 0.1335, 0.7322], ["Be", 0.1827, 0.8587, 0.6927], ["O", 0.7933, 0.4995, 0.2379], ["O", 0.4839, 0.6901, 0.831], ["Be", 0.387, 0.4567, 0.5513], ["Be", 0.4944, 0.6396, 0.6912], ["O", 0.0417, 0.2229, 0.0247], ["Ti", 0.9135, 0.8561, 0.6591], ["O", 0.0747, 0.3232, 0.5363], ["Ti", 0.7903, 0.8301, 0.944], ["Be", 0.1285, 0.9261, 0.2449], ["Be", 0.5499, 0.0679, 0.2315], ["Be", 0.936, 0.3628, 0.5493], ["O", 0.2768, 0.1219, 0.3805], ["O", 0.1383, 0.7212, 0.3894], ["O", 0.31, 0.3435, 0.5308], ["O", 0.9356, 0.1332, 0.4176], ["Be", 0.1764, 0.7333, 0.987], ["Be", 0.14, 0.8312, 0.4886], ["Be", 0.2614, 0.6019, 0.7386], ["Be", 0.1848, 0.3774, 0.4749], ["O", 0.0853, 0.0738, 0.2309], ["O", 0.2432, 0.6158, 0.2151], ["O", 0.4553, 0.147, 0.5095], ["Be", 0.745, 0.4498, 0.3602], ["Be", 0.1421, 0.5905, 0.3268], ["Ti", 0.7713, 0.5982, 0.7211], ["O", 0.6378, 0.3465, 0.5866], ["Be", 0.5842, 0.8218, 0.553], ["O", 0.2561, 0.2186, 0.1518], ["Be", 0.8808, 0.3565, 0.7281], ["O", 0.4909, 0.3664, 0.8046], ["O", 0.2057, 0.3331, 0.9196], ["Be", 0.5941, 0.6799, 0.9278], ["Be", 0.3308, 0.8684, 0.0794], ["O", 0.4865, 0.1961, 0.247], ["O", 0.6472, 0.7741, 0.4396], ["O", 0.2795, 0.7483, 0.7276], ["O", 0.096, 0.8458, 0.9961], ["O", 0.6779, 0.2276, 0.9373], ["Be", 0.9786, 0.6426, 0.954], ["O", 0.6804, 0.9598, 0.87], ["Be", 0.573, 0.288, 0.0136], ["O", 0.4827, 0.5137, 0.471], ["O", 0.0055, 0.2945, 0.2557], ["Be", 0.5412, 0.7052, 0.1249], ["Be", 0.2648, 0.7396, 0.289], ["O", 0.6426, 0.3476, 0.3527], ["O", 0.7065, 0.5548, 0.4536], ["O", 0.1137, 0.6044, 0.9897], ["Be", 0.0766, 0.4129, 0.2486], ["Be", 0.8707, 0.4515, 0.8986], ["Ti", 0.8648, 0.239, 0.9819], ["O", 0.2614, 0.8709, 0.2177], ["O", 0.4372, 0.2578, 0.0115], ["O", 0.3952, 0.7514, 0.3555], ["O", 0.8555, 0.9347, 0.0567], ["O", 0.0259, 0.5618, 0.235], ["O", 0.4678, 0.838, 0.1413], ["O", 0.066, 0.8112, 0.6157], ["Be", 0.9273, 0.2627, 0.3627], ["O", 0.3153, 0.7516, 0.9731], ["Be", 0.588, 0.8953, 0.0961], ["Be", 0.3591, 0.0209, 0.8822], ["Be", 0.2108, 0.1423, 0.2536], ["O", 0.9252, 0.5757, 0.8429], ["Be", 0.4208, 0.1134, 0.3644], ["O", 0.1822, 0.4542, 0.3593], ["O", 0.08, 0.1784, 0.7571]]}, "run_times": ["r²SCAN and HSE06 on the channel's crystal in our DFT code (8 atoms): 44 s on 16 vCPUs (Intel Xeon).", "melt, quench and vibrations of the glass with PET-MAD, 6 runs (143 atoms): 4,485 to 5,767 s each on 4 vCPUs (AMD EPYC).", "r²SCAN relaxation of the glass in our DFT code, 6 runs (143 atoms): 129 to 551 s each on 16 vCPUs (AMD EPYC, Intel Xeon).", "levels of the glass in our DFT code, once with HSE06 and twice with dielectric-dependent PBE0, 6 runs (143 atoms): 207 to 788 s each on 16 vCPUs (AMD EPYC, Intel Xeon).", "melt and quench of the insulator on the channel with PET-MAD, 10 runs (278 atoms): 787 to 2,711 s each on 16 vCPUs (AMD EPYC, Intel Xeon).", "r²SCAN relaxation of the stack in our DFT code, 10 runs (278 atoms): 157 to 443 s each on 16 vCPUs (AMD EPYC, Intel Xeon)."]}